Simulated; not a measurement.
{"formula": "MnRh3S4", "space_group": "P-43m", "property": "band gap", "method": {"name": "HSE06, without phonons or spin–orbit coupling", "program": "dft", "known_error": "In our tests HSE06 left no gap in two magnets that are measured to have one of about 1 eV or more."}, "notes": ["The calculation keeps the crystal's symmetry, so it could miss a gap that needs orbitals or charges to order, or atoms to pair.", "Spin–orbit coupling, which is left out, can open a gap in a partly filled 4d or 5d shell.", "The remaining notes are on the crystal's structure and ground state.", "Without a U, r²SCAN can turn an insulating sulfide or selenide with moments into a metal, as r²SCAN did GaV₄S₈ in our tests, though most such metals had no gap in HSE06 either.", "r²SCAN can give a metal moments that are too large, or that the real one lacks, and can choose the wrong order."], "caution": "Some of these results are doubtful; see the notes after them.", "structure": {"cell": {"a": 5.385}, "sites": [["Mn", "1a", 0, 0, 0], ["Rh", "3d", 0.5, 0, 0], ["S", "4e", 0.2362, 0.2362, 0.2362]], "relaxed_in": "r²SCAN", "starting_structure": "a calculated one from the Alexandria database"}, "values": {"band_gap_eV": 0.0}, "ground_state": {"method": "r²SCAN", "program": "dft", "energy_above_hull_meV_per_atom": 284, "band_gap_eV": 0.0, "magnetic_order": "antiferromagnetic", "kind_of_order_is_decided_in_this_method": false}, "notes_on_the_results": {"notes": ["The moments change markedly in HSE06: one on Mn is 2.93 μB, against 1.54 μB in r²SCAN.", "The remaining notes are on the crystal's structure and ground state.", "The magnetic order is undecided, since the lowest states are too close to rank with confidence.", "In its magnetic order, a distortion strains the crystal by up to 0.5%, which is averaged out in the structure that is given."]}, "run_times": {"this_property": ["HSE06 single point with band energies (16 atoms, 54 k-points, bands at 6 k-points, spin-polarised): 16 min on 16 vCPUs (AMD EPYC).", "HSE06 single point with band energies (16 atoms, 54 k-points, bands at 6 k-points, spin-polarised): 11 min on 32 vCPUs (AMD EPYC).", "PBEsol+U single point, 4 runs (16 atoms, 8 k-points, spin-polarised): 12 to 17 s each on 4 vCPUs (AMD EPYC), summing to 60 s.", "PBEsol+U search for the lowest filling of the orbitals (16 atoms, 8 k-points, spin-polarised, light settings): 66 s on 4 vCPUs (AMD EPYC).", "Together these used 10 vCPU-hours."]}}